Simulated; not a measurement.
{"formula": "Rb2AgSrCl5", "space_group": "Cmc2_1", "property": "relaxed structure and formation energy", "method": {"name": "r²SCAN+rVV10", "program": "dft"}, "notes": ["A learned potential took the relaxation's first steps, and DFT finished it. No distortion of lower symmetry was looked for, except any that an order of spins or orbitals brings, so the crystal may be unstable against one.", "The hull is built from a list of measured and predicted phases of these elements, in the same method. Most of those were relaxed by a learned potential and then loosely by DFT, which in a few left the potential's cell as it was.", "In our tests the cohesive energies of 22 transition metals missed by 0.4 eV per atom on average, and a compound carries its elements' errors in proportion.", "A label such as Rb1 counts that element's sites, in the structure's order.", "The formation energy is relative to bcc Rb, fcc Ag, fcc Sr (ferromagnetic in r²SCAN+rVV10, unlike the real metal; the moments lower that metal by about 8 meV per Sr atom) and Cl₂ molecules.", "Our list of phases has no other structure of this formula, so none was compared.", "r²SCAN+rVV10 puts Cu's and Ag's filled d levels too high, so such a compound's gap is typically 1 to 2 eV too narrow, and can close."], "structure": {"cell": {"a": 4.352, "b": 18.347, "c": 13.183}, "sites": [["Rb", "4a", 0, 0.1105, 0], ["Rb", "4a", 0, 0.1258, 0.3825], ["Ag", "4a", 0, 0.4875, 0.2216], ["Sr", "4a", 0, 0.2037, 0.6824], ["Cl", "4a", 0, 0.05, 0.6341], ["Cl", "4a", 0, 0.2891, 0.0373], ["Cl", "4a", 0, 0.3054, 0.3266], ["Cl", "4a", 0, 0.3602, 0.6882], ["Cl", "4a", 0, 0.4996, 0.9107]], "relaxed_in": "r²SCAN+rVV10", "before_relaxation": {"source": "a calculated one from the Alexandria database", "space_group": "Cmc2_1", "cell": {"a": 4.405, "b": 18.772, "c": 13.874}, "sites": [["Rb", "4a", 0, 0.1078, 0], ["Rb", "4a", 0, 0.1275, 0.379], ["Ag", "4a", 0, 0.4846, 0.2235], ["Sr", "4a", 0, 0.206, 0.677], ["Cl", "4a", 0, 0.0519, 0.6379], ["Cl", "4a", 0, 0.287, 0.0372], ["Cl", "4a", 0, 0.3026, 0.3147], ["Cl", "4a", 0, 0.3604, 0.6848], ["Cl", "4a", 0, 0.4992, 0.904]]}}, "values": {"formation_energy_eV_per_atom": -2.135, "energy_above_hull_meV_per_atom": 22, "cohesive_energy_eV_per_atom": 3.62, "band_gap_eV": 3.56, "gap_is_direct": true, "least_direct_gap_eV": 3.56, "density_g_per_cm3": 3.43, "volume_Å3_per_atom": 29.24, "magnetic_order": "none", "dimensions_of_bonding": 3, "is_polar": true, "nearest_neighbours_Å": {"Ag–Cl": 2.5, "Sr–Cl": 2.87, "Rb–Cl": 3.19}, "neighbours": {"Rb1 and Rb2": "8 Cl at 3.19 to 3.60 Å", "Ag": "4 Cl (1 at 2.50, 2 at 2.56 and 1 at 2.83 Å) [AgCl₄, with angles of 94, 101, 117 and 118°]", "Sr": "6 Cl (1 at 2.87, 3 at 2.89 and 2 at 2.90 Å) [SrCl₆ octahedron, angles 83 to 98°]", "Cl1": "2 Ag at 2.56 Å (117° apart), 1 Sr at 2.89 Å and 2 Rb at 3.43 and 3.60 Å", "Cl2 and Cl3": "2 Sr at 2.89 to 2.90 Å (97 to 98° apart) and 3 Rb at 3.31 to 3.51 Å", "Cl4": "1 Ag at 2.83 Å, 1 Sr at 2.87 Å and 4 Rb (2 at 3.34 and 2 at 3.37 Å)", "Cl5": "1 Ag at 2.50 Å and 4 Rb (2 at 3.19 and 2 at 3.20 Å)"}, "shortest_distances_of_other_pairs_Å": {"Rb–Ag": 3.96}, "lowest_mixture_of_other_formulas": [{"formula": "Rb2AgCl3", "space_group": "Pnma", "share_of_atoms": 0.5, "formation_energy_eV_per_atom": -1.755, "structure_is_from": "the Materials Project"}, {"formula": "RbSr2Cl5", "space_group": "P2_1/c", "share_of_atoms": 0.444, "formation_energy_eV_per_atom": -2.795, "structure_is_from": "the Materials Project"}, {"formula": "AgCl", "space_group": "Fm-3m", "share_of_atoms": 0.056, "formation_energy_eV_per_atom": -0.673, "structure_is_from": "the Materials Project"}], "energy_above_that_mixture_meV_per_atom": 22}, "notes_on_the_results": {"notes": ["Through its 4 Cl, Ag shares corners with 2 Ag (Ag–Cl–Ag 117°) and 3 Sr. Through its 6 Cl, Sr shares edges with 2 Sr, and corners with 3 Ag. That count leaves out Rb.", "No moments survive from a start with parallel spins.", "The band gap is direct, at Γ."], "on_the_method": {"known_error": "On compounds with a large volume per atom in our tests, it missed measured formation enthalpies by 0.06 eV per atom and volumes by 1.7% on average. Its competing phases and elements may have used any of our builds. Put on one zero, their energies agreed within 0.13 meV per atom in nine of ten, but about one magnetic run in fifty ended in another state."}}, "run_times": {"relaxation_and_ground_state": ["The learned potential PET-MAD, first guess at the structure, which DFT may not use (18 atoms): 9 s on 4 vCPUs (AMD EPYC).", "r²SCAN+rVV10 single point (18 atoms, 20 k-points, spin-polarised): 48 s on 4 vCPUs (Intel Xeon).", "r²SCAN+rVV10 single point (18 atoms, 80 k-points): 25 s on 16 vCPUs (Intel Xeon).", "r²SCAN+rVV10 relaxation (18 atoms, 20 k-points, 6 steps): 18 s on 16 vCPUs (Intel Xeon).", "r²SCAN+rVV10 single point with band energies (18 atoms, 20 k-points, bands at 48 k-points): 28 s on 16 vCPUs (Intel Xeon).", "r²SCAN+rVV10 single point with band energies (18 atoms, 20 k-points, bands at 4 k-points): 27 s on 4 vCPUs (Intel Xeon).", "Together these used 25 vCPU-minutes."]}}